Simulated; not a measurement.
{"material": "Pm-3m TmAu(111) on I4₁/amd Mo₂N(001)", "family": "joints between two conductors", "design": {"substrate": "Mo2N", "film": "TmAu", "fit": 1}, "method": "One abrupt interface between two stoichiometric slabs in vacuum, at 0 K, with the film strained to the substrate. Indices are on the axes of each space group's standard setting. Each crystal was relaxed beforehand in r²SCAN+rVV10 in VASP. The learned potential PET-MAD ranked its faces and endings, and with D3 chose the arrangement, and but for magnetic metals and some other magnets set the film's thinning and inner displacements and each slab's far face, which DFT holds as they are. r²SCAN+rVV10 in our DFT code (PAW, 480 eV, dipole correction) relaxed up to 6 Å on each side of the interface, and the same atoms of each slab alone, for up to three pairs of endings. The values are those of the pair with the highest work of separation less the cost of its two cuts, which is the potential's less what the bare slabs gain in DFT.", "check_against_measurements": {"summary": "The works were compared with published values for 30 pairs. The 6 pairs of solid elements, whose values rest on estimated surface energies, were 0.27 J/m² off (root mean square), but the 24 of a metal on a carbide, nitride or boride, mostly measured as liquid drops and then raised by 28% (the median by which the solid metals' calculated surface energies exceed their liquids' measured surface tensions), were 1.3 J/m² too high on average, and their differences hardly beat predicting none (1.15 against 1.26 J/m²). The work functions of 41 faces, nearly all of elements, were 0.31 eV off, and 0.11 eV too low on average. Works between other compounds, and the distance, are unchecked. About a fifth of the library was added after this comparison: most of its magnets, ordered alloys and semimetals, every crystal of over 24 atoms, and those with Pr, Nd or a noble gas.", "properties": {"work of separation": {"bar": "missed, with an error in a change of 1.18 J/m², against a bar of 0.45 and 1.44 for predicting no change", "least_change_taken_as_resolved": "1.45 J/m²"}, "contact potential": {"bar": "missed, with an error in a change of 0.41 eV, against a bar of 0.30 and 0.82 for predicting no change", "least_change_taken_as_resolved": "0.45 eV"}}}, "known_limit": "Where our DFT code holds a lanthanide's 4f shell in the core, it uses pslibrary's PAW files with an added f projector. That projector was set by agreement with VASP, so a repeat in VASP isn't wholly independent.", "warnings": ["The 4f electrons of Tm are held in the core, as for a trivalent atom, by pslibrary's PAW files with an added f projector that was set by agreement with VASP.", "Nothing tests how far the two crystals would react in time, or whether this interface could be grown. Other faces, endings or oxygen contents can give very different values."], "caution": "Some of these results are doubtful; see the notes after them.", "substrate": {"formula": "Mo2N", "space_group": "I4_1/amd", "lattice_lengths_A": [4.255, 4.255, 7.913], "face": "(001)", "cells_in_the_ending": 1, "outer_planes_before_relaxing": "Mo₂N, Mo₂N at 2.1 Å", "on_the_relaxed_bare_face": "each element's outermost atom lies at a depth of 0.0 Å for N and 0.3 Å for Mo", "bare_work_function_eV": 3.76}, "film": {"formula": "TmAu", "space_group": "Pm-3m", "lattice_lengths_A": [3.51, 3.51, 3.51], "face": "(111)", "cells_in_the_ending": 1, "outer_planes_before_relaxing": "Au, Tm at 1.0 Å, Au at 2.0 Å", "on_the_relaxed_bare_face": "each element's outermost atom lies at a depth of 0.0 Å for Au and 0.6 Å for Tm", "note": "The lattice lengths are the unstrained crystal's, and the bare levels the strained film's.", "bare_work_function_eV": 3.7}, "fit": "5 cells of TmAu(111) on 6 of Mo₂N(001), with [1-21] along [100], in 108.6 Å² and 168 atoms; the film is strained by +2.9% and −1.0% in the plane and −0.7% along its normal", "values": {"work_of_separation_J_per_m2": 2.96, "shortest_distance_across_A": 2.27, "contact_potential_eV": -0.06}, "standard_errors": {}, "definitions": {"work_of_separation_J_per_m2": "The energy to part the interface into two relaxed slabs, with the film still strained.", "shortest_distance_across_A": "The shortest distance between an atom of the substrate and one of the film.", "contact_potential_eV": "The film's work function less the substrate's, on the bare faces that join."}, "search": ["the learned potential PET-MAD, with D3's dispersion, relaxed 32 placings of 2 pairs of endings, and has a work of separation of 2.96 J/m² for this one", "Mo₂N ends, before relaxing and in one cell of its face, in Mo₂N, Mo₂N at 2.1 Å", "TmAu ends, before relaxing and in one cell of its face, in Au, Tm at 1.0 Å, Au at 2.0 Å", "the potential has no spin, and was given Y in place of Tm"], "other_endings": ["in the same DFT with TmAu ending in Tm, Au at 1.0 Å, Tm at 2.0 Å, which ranks 0.23 J/m² behind: contact potential −1.03 eV and work of separation 2.72 J/m², with a bare work function of 2.74 eV for TmAu and Tm–N nearest across (its joined cell's furthest atom, of Tm, moved 1.42 Å; less sure, for a rearranged joined cell and a slab that may have changed form)"], "bonding": "shortest distance across 2.27 Å (Tm–N, the film's atom first); contacts within 1.17 times their covalent radii and 0.7 Å of both atoms' shortest: Tm–N 4.6 per nm² at 2.27–2.40 Å, Au–Mo 18.4 per nm² at 2.71–3.03 Å, Tm–Mo 0.9 per nm² at 2.83 Å", "structure": {"cell_A": [[-8.51, 0.0, 0.0], [-4.255, -12.766, 0.0], [0.0, 0.0, 38.4]], "symbols": "Mo N Mo Mo N Mo Mo N Mo Mo N Mo Mo N Mo Mo N Mo Mo N Mo Mo N Mo Mo N Mo Mo N Mo Mo N Mo Mo N Mo Mo N Mo Mo N Mo Mo N Mo Mo N Mo Mo N Mo Mo N Mo Mo N Mo Mo N Mo Mo N Mo Mo N Mo Mo N Mo Mo N Mo Mo N Mo Mo N Mo Mo N Mo Mo N Mo Mo N Mo Mo N Mo Mo N Mo Mo N Mo Mo N Mo Mo N Mo Mo N Mo Mo N Mo Tm Au Tm Au Tm Au Tm Au Tm Au Tm Au Tm Au Tm Au Tm Au Tm Au Tm Au Tm Au Tm Au Tm Au Tm Au Tm Au Tm Au Tm Au Tm Au Tm Au Tm Au Tm Au Tm Au Tm Au Tm Au Tm Au Tm Au Tm Au Tm Au Tm Au", "substrate_atoms": 108, "positions_from_the_learned_potential_A": [[-6.41, -6.25, 7.86], [-8.54, -6.46, 7.57], [-4.27, -4.29, 7.91], [-6.41, -8.5, 9.62], [-6.42, -6.4, 9.86], [-4.28, -6.43, 9.74], [-8.54, -8.49, 11.67], [-6.43, -8.51, 11.75], [-6.37, -6.38, 11.93], [-8.53, -6.38, 13.55], [-8.43, -8.51, 13.75], [-6.3, -4.26, 13.8], [-6.33, -6.39, 15.8], [-8.45, -6.38, 15.63], [-4.15, -4.26, 15.87], [-6.33, -8.57, 17.61], [-6.25, -6.4, 17.86], [-4.1, -6.41, 17.66], [-6.41, -2.0, 7.86], [-8.54, -2.2, 7.57], [-4.27, -0.03, 7.91], [-6.41, -4.25, 9.62], [-6.42, -2.15, 9.86], [-4.28, -2.18, 9.74], [-8.54, -4.23, 11.67], [-6.43, -4.25, 11.75], [-6.37, -2.12, 11.93], [-8.52, -2.13, 13.53], [-8.43, -4.26, 13.74], [-6.31, -0.01, 13.81], [-6.32, -2.13, 15.79], [-8.46, -2.12, 15.58], [-4.23, -0.0, 15.86], [-6.33, -4.28, 17.64], [-6.25, -2.12, 17.88], [-4.06, -2.15, 17.69], [-2.15, -6.25, 7.86], [-4.28, -6.46, 7.57], [-8.52, -4.29, 7.91], [-10.66, -8.5, 9.62], [-2.17, -6.4, 9.86], [-8.54, -6.43, 9.74], [-4.29, -8.49, 11.67], [-10.69, -8.51, 11.75], [-10.62, -6.38, 11.93], [-4.27, -6.38, 13.55], [-4.17, -8.51, 13.75], [-2.06, -4.26, 13.81], [-10.58, -6.35, 15.81], [-4.2, -6.38, 15.62], [-8.42, -4.26, 15.84], [-10.58, -8.49, 17.62], [-10.5, -6.35, 17.88], [-8.37, -6.34, 17.67], [-2.15, -2.0, 7.86], [-4.28, -2.2, 7.57], [-0.01, -0.03, 7.91], [-2.15, -4.25, 9.62], [-2.17, -2.15, 9.86], [-8.54, -2.18, 9.74], [-4.29, -4.23, 11.67], [-2.18, -4.25, 11.75], [-2.11, -2.12, 11.93], [-4.28, -2.13, 13.56], [-4.17, -4.26, 13.76], [-6.31, -12.76, 13.81], [-2.07, -2.14, 15.79], [-4.2, -2.13, 15.65], [-8.39, -0.01, 15.86], [-2.05, -4.18, 17.67], [-1.96, -2.05, 17.89], [-8.35, -2.22, 17.62], [-6.41, -10.51, 7.86], [-8.54, -10.71, 7.57], [-4.27, -8.54, 7.91], [-6.41, -12.76, 9.62], [-6.42, -10.66, 9.86], [-4.28, -10.69, 9.74], [-8.54, -12.74, 11.67], [-6.43, -12.76, 11.75], [-6.37, -10.63, 11.93], [-8.52, -10.64, 13.55], [-4.17, -0.0, 13.75], [-6.31, -8.53, 13.81], [-6.33, -10.59, 15.71], [-8.47, -10.63, 15.63], [-4.16, -8.52, 15.86], [-6.38, -12.7, 17.53], [-6.27, -10.65, 17.84], [-4.19, -10.68, 17.65], [-10.66, -10.51, 7.86], [-4.28, -10.71, 7.57], [-8.52, -8.54, 7.91], [-10.66, -12.76, 9.62], [-10.68, -10.66, 9.86], [-8.54, -10.69, 9.74], [-4.29, -12.74, 11.67], [-10.69, -12.76, 11.75], [-10.62, -10.63, 11.93], [-4.28, -10.64, 13.55], [-8.43, -0.0, 13.74], [-10.56, -8.51, 13.8], [-10.58, -10.63, 15.81], [-4.19, -10.64, 15.61], [-8.43, -8.5, 15.87], [-6.36, -0.01, 17.63], [-10.54, -10.65, 17.88], [-8.36, -10.65, 17.67], [-7.56, -5.29, 30.83], [-1.88, -5.29, 29.82], [-8.97, -7.85, 28.81], [-7.57, -5.29, 27.9], [-1.88, -5.3, 26.73], [-8.97, -7.85, 25.63], [-7.55, -5.31, 24.8], [-1.89, -5.48, 23.62], [-8.95, -8.09, 22.56], [-7.81, -5.47, 22.01], [-10.44, -6.06, 20.22], [-8.5, -8.46, 19.6], [-3.3, -7.84, 30.83], [-6.13, -7.84, 29.82], [-4.72, -10.4, 28.81], [-3.31, -7.85, 27.9], [-6.13, -7.85, 26.73], [-4.72, -10.4, 25.63], [-3.33, -7.9, 24.78], [-6.11, -7.72, 23.56], [-4.93, -10.25, 22.13], [-3.47, -7.69, 22.01], [-6.16, -6.79, 20.16], [-4.14, -8.72, 19.55], [-7.56, -0.18, 30.83], [-1.88, -0.18, 29.82], [-8.97, -2.74, 28.81], [-7.57, -0.19, 27.9], [-1.88, -0.19, 26.73], [-8.97, -2.74, 25.63], [-7.62, -0.16, 24.64], [-1.79, -0.19, 23.33], [-9.01, -2.94, 22.55], [-7.67, -0.08, 21.78], [-1.43, -1.05, 20.07], [-8.43, -4.05, 19.66], [-7.56, -10.39, 30.83], [-10.39, -10.4, 29.82], [-4.72, -0.19, 28.81], [-7.57, -10.4, 27.9], [-10.39, -10.4, 26.73], [-4.72, -0.19, 25.63], [-7.5, -10.43, 24.6], [-10.65, -10.44, 23.47], [-4.68, -0.1, 22.56], [-7.71, -10.53, 21.42], [-10.52, -10.63, 20.23], [-4.22, -0.03, 19.61], [-3.3, -2.73, 30.83], [-6.13, -2.74, 29.82], [-4.72, -5.29, 28.81], [-3.31, -2.74, 27.9], [-6.13, -2.74, 26.73], [-4.72, -5.3, 25.63], [-3.27, -2.69, 24.67], [-6.16, -2.6, 23.58], [-4.7, -5.06, 22.58], [-3.42, -2.56, 21.67], [-6.24, -2.24, 20.25], [-4.24, -4.36, 19.61]], "relaxed_positions_A": [[-6.41, -6.25, 7.86], [-8.54, -6.46, 7.57], [-4.27, -4.29, 7.91], [-6.41, -8.5, 9.62], [-6.42, -6.4, 9.86], [-4.28, -6.43, 9.74], [-8.54, -8.49, 11.67], [-6.43, -8.51, 11.75], [-6.37, -6.38, 11.93], [-8.51, -6.38, 13.56], [-8.51, -8.51, 13.76], [-6.38, -4.27, 13.84], [-6.38, -6.39, 15.75], [-8.52, -6.37, 15.65], [-4.25, -4.26, 15.87], [-6.4, -8.56, 17.64], [-6.35, -6.39, 17.84], [-4.2, -6.37, 17.68], [-6.41, -2.0, 7.86], [-8.54, -2.2, 7.57], [-4.27, -0.03, 7.91], [-6.41, -4.25, 9.62], [-6.42, -2.15, 9.86], [-4.28, -2.18, 9.74], [-8.54, -4.23, 11.67], [-6.43, -4.25, 11.75], [-6.37, -2.12, 11.93], [-8.51, -2.12, 13.54], [-8.51, -4.25, 13.76], [-6.39, -0.0, 13.83], [-6.39, -2.12, 15.78], [-8.52, -2.12, 15.59], [-4.28, -0.01, 15.86], [-6.36, -4.26, 17.63], [-6.34, -2.12, 17.89], [-4.15, -2.14, 17.72], [-2.15, -6.25, 7.86], [-4.28, -6.46, 7.57], [-8.52, -4.29, 7.91], [-10.66, -8.5, 9.62], [-2.17, -6.4, 9.86], [-8.54, -6.43, 9.74], [-4.29, -8.49, 11.67], [-10.69, -8.51, 11.75], [-10.62, -6.38, 11.93], [-4.26, -6.38, 13.56], [-4.25, -8.51, 13.77], [-2.12, -4.26, 13.83], [-10.64, -6.37, 15.78], [-4.26, -6.4, 15.64], [-8.5, -4.25, 15.87], [-10.62, -8.52, 17.62], [-10.6, -6.37, 17.88], [-8.47, -6.38, 17.69], [-2.15, -2.0, 7.86], [-4.28, -2.2, 7.57], [-0.01, -0.03, 7.91], [-2.15, -4.25, 9.62], [-2.17, -2.15, 9.86], [-8.54, -2.18, 9.74], [-4.29, -4.23, 11.67], [-2.18, -4.25, 11.75], [-2.11, -2.12, 11.93], [-4.26, -2.13, 13.57], [-4.25, -4.26, 13.76], [-6.38, -12.77, 13.84], [-2.12, -2.13, 15.78], [-4.27, -2.14, 15.67], [-8.49, -0.02, 15.87], [-2.13, -4.21, 17.66], [-2.05, -2.07, 17.91], [-8.46, -2.19, 17.65], [-6.41, -10.51, 7.86], [-8.54, -10.71, 7.57], [-4.27, -8.54, 7.91], [-6.41, -12.76, 9.62], [-6.42, -10.66, 9.86], [-4.28, -10.69, 9.74], [-8.54, -12.74, 11.67], [-6.43, -12.76, 11.75], [-6.37, -10.63, 11.93], [-8.52, -10.64, 13.57], [-4.26, -0.0, 13.75], [-6.38, -8.51, 13.84], [-6.38, -10.61, 15.71], [-8.53, -10.63, 15.65], [-4.25, -8.52, 15.88], [-6.45, -12.72, 17.55], [-6.37, -10.65, 17.85], [-4.32, -10.67, 17.67], [-10.66, -10.51, 7.86], [-4.28, -10.71, 7.57], [-8.52, -8.54, 7.91], [-10.66, -12.76, 9.62], [-10.68, -10.66, 9.86], [-8.54, -10.69, 9.74], [-4.29, -12.74, 11.67], [-10.69, -12.76, 11.75], [-10.62, -10.63, 11.93], [-4.25, -10.64, 13.56], [-8.51, -0.0, 13.76], [-10.64, -8.51, 13.84], [-10.64, -10.64, 15.78], [-4.25, -10.65, 15.63], [-8.52, -8.5, 15.87], [-6.38, -0.01, 17.63], [-10.64, -10.66, 17.87], [-8.43, -10.64, 17.7], [-7.67, -5.3, 30.54], [-1.99, -5.3, 29.53], [-9.09, -7.86, 28.52], [-7.68, -5.31, 27.61], [-1.99, -5.31, 26.44], [-9.09, -7.86, 25.34], [-7.66, -5.31, 24.62], [-2.0, -5.52, 23.46], [-9.07, -8.13, 22.46], [-7.94, -5.56, 21.9], [-10.54, -6.11, 20.16], [-8.57, -8.47, 19.6], [-3.42, -7.85, 30.54], [-6.25, -7.86, 29.53], [-4.83, -10.41, 28.52], [-3.43, -7.86, 27.61], [-6.25, -7.86, 26.44], [-4.83, -10.42, 25.34], [-3.43, -7.9, 24.62], [-6.22, -7.7, 23.43], [-5.05, -10.24, 22.05], [-3.57, -7.66, 21.93], [-6.25, -6.73, 20.08], [-4.24, -8.7, 19.52], [-7.67, -0.19, 30.54], [-1.99, -0.2, 29.53], [-9.09, -2.75, 28.52], [-7.68, -0.2, 27.61], [-1.99, -0.2, 26.44], [-9.09, -2.76, 25.34], [-7.76, -0.18, 24.45], [-1.93, -0.21, 23.12], [-9.11, -2.99, 22.42], [-7.8, -0.08, 21.64], [-1.6, -1.11, 20.06], [-8.52, -4.06, 19.64], [-7.67, -10.4, 30.54], [-10.5, -10.41, 29.53], [-4.83, -0.2, 28.52], [-7.68, -10.41, 27.61], [-10.5, -10.41, 26.44], [-4.83, -0.2, 25.34], [-7.63, -10.45, 24.45], [-10.85, -10.44, 23.33], [-4.85, -0.11, 22.45], [-7.84, -10.56, 21.47], [-10.62, -10.61, 20.18], [-4.31, -0.01, 19.6], [-3.42, -2.74, 30.54], [-6.25, -2.75, 29.53], [-4.83, -5.3, 28.52], [-3.43, -2.75, 27.61], [-6.25, -2.75, 26.44], [-4.83, -5.31, 25.34], [-3.39, -2.7, 24.5], [-6.28, -2.62, 23.42], [-4.8, -5.06, 22.47], [-3.55, -2.52, 21.63], [-6.33, -2.24, 20.2], [-4.32, -4.36, 19.63]], "largest_force_eV_per_A": 0.063}, "notes_on_the_results": {"warnings": ["The joined cell has rearranged, moving an atom of Au in TmAu by 1.8 Å, and another search could end elsewhere."]}, "run_times": ["structure search with the learned potential PET-MAD and D3 (168 atoms): 311 s on 16 vCPUs (AMD EPYC).", "r²SCAN+rVV10 relaxation of a slab in our DFT code, 5 runs (60 to 168 atoms): 125 to 2,673 s each on 16 vCPUs (Intel Xeon).", "r²SCAN+rVV10 single point of a slab in our DFT code, 2 runs (168 atoms): 268 to 356 s each on 60 vCPUs (AMD EPYC, Intel Xeon).", "r²SCAN+rVV10 single point of a slab in our DFT code, 3 runs (60 to 108 atoms): 163 to 310 s each on 16 vCPUs (Intel Xeon)."]}